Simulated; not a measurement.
{"material": "amorphous Zr₀.₉Al₀.₁O₁.₉₅ on 4H-SiC", "family": "amorphous insulators on GaN and silicon carbide", "design": {"channel": "4H-SiC", "host": "Zr", "guest": "Al", "share": 0.1, "nitrogen": 0}, "what": "one periodic stack of amorphous Zr₀.₉Al₀.₁O₁.₉₅ and 4H-SiC(0001), with two interfaces", "formula": "Al4Zr31C120H24O80Si120", "method": "Quenched from the melt with the learned potential PET-MAD, and partly relaxed in r²SCAN with the channel's inner planes held. The barriers use this stack's line-up, HSE06 edges for the channel, and dielectric-dependent PBE0 edges for the vibrating glass. The channel is two mirrored halves, whose backs are capped with hydrogen and face each other across a gap.", "check_against_measurements": {"summary": "Barriers for holes were compared with 18 photoemission values from three groups, mostly of simple oxides on GaN. A change of insulator within one group's values was 0.63 eV off, against 1.03 eV for predicting no change, but among the metal oxides alone it was hardly better than predicting no change. Barriers for electrons failed the same check (1.6 eV off, no better than no change), and oxynitrides, the interface's own dipole and the other properties are unchecked.", "properties": {"barrier for holes": {"bar": "missed, with an error in a change of 0.63 eV, where 0.5 was allowed and predicting no change gives 1.03", "least_change_taken_as_resolved": "0.65 eV"}}, "failed": {"barrier for electrons": "an error in a change of 1.63 eV, against a bar of 0.50 and 1.60 for predicting no change"}}, "known_limit": "Against 12 measured cases on GaN and SiC, ten of this method's conduction edges were within about 0.8 eV, as often high as low. MgO's was about 3 eV too low, and that of an oxide of Al and Ti 1.5 eV too high. So a change in the barrier for electrons between insulators was no better than predicting none.", "caveats": ["By our own rule, a cell is partly crystallised if its cations' strongest Bragg peak is over half a perfect crystal's. Glassy ones have 0.15 to 0.4 of it, and some lie between.", "The hybrid's gaps of these glasses can miss those of real films by about 2 eV either way. Silica's is 9.9 eV against a measured 8.9 (Afanas'ev and Stesmans, 2000), and MgO's barriers on GaN are 2.3 eV for holes and 0.1 for electrons, against a measured 1.2 and 2.8 (Supardan and colleagues, 2019)."], "quench_ps": 13.8, "partly_crystallised": false, "strongest_bragg_peak_of_the_cations": 0.364, "barriers_ev": {"electrons": 0.711, "holes": 1.797}, "r2scan_gap_at_one_k_point_ev": 2.891, "largest_force_left_ev_angstrom": 0.055, "structure_from_learned_potential": {"lattice_angstrom": [[9.228, 5.328, 0.0], [-9.228, 5.328, 0.0], [0.0, 0.0, 45.801]], "sites_fractional": [["Si", 0.0027, 0.5016, 0.5996], ["Si", 0.1666, 0.8349, 0.5974], ["Si", 0.0012, 0.0011, 0.5978], ["Si", 0.1714, 0.3366, 0.5997], ["Si", 0.336, 0.6689, 0.5987], ["Si", 0.3327, 0.1664, 0.5996], ["Si", 0.5011, 0.5034, 0.5989], ["Si", 0.6677, 0.8366, 0.5983], ["Si", 0.5016, 0.0027, 0.5973], ["Si", 0.6705, 0.3341, 0.5998], ["Si", 0.8346, 0.671, 0.5995], ["Si", 0.8349, 0.1659, 0.5966], ["C", 0.1682, 0.6669, 0.5851], ["C", 0.3343, 0.0018, 0.5846], ["C", 0.1673, 0.1685, 0.585], ["C", 0.3345, 0.5023, 0.5848], ["C", 0.5013, 0.8346, 0.5848], ["C", 0.5024, 0.3346, 0.5866], ["C", 0.6677, 0.6695, 0.585], ["C", 0.8343, 0.9996, 0.584], ["C", 0.6687, 0.169, 0.5841], ["C", 0.8357, 0.5031, 0.5862], ["C", 0.0005, 0.835, 0.5843], ["C", 0.0032, 0.3356, 0.5853], ["Si", 0.1666, 0.6661, 0.5436], ["Si", 0.3334, 0.0006, 0.5434], ["Si", 0.1666, 0.167, 0.5437], ["Si", 0.3332, 0.5003, 0.5436], ["Si", 0.5001, 0.8331, 0.5433], ["Si", 0.5005, 0.3335, 0.5443], ["Si", 0.6668, 0.6672, 0.5437], ["Si", 0.8334, 0.9995, 0.543], ["Si", 0.6668, 0.1674, 0.5432], ["Si", 0.8337, 0.5006, 0.5441], ["Si", 0.9998, 0.8335, 0.5433], ["Si", 0.001, 0.3341, 0.5437], ["C", 0.1667, 0.5, 0.5297], ["C", 0.3333, 0.8333, 0.5297], ["C", 0.1667, 1.0, 0.5297], ["C", 0.3333, 0.3333, 0.5297], ["C", 0.5, 0.6667, 0.5297], ["C", 0.5, 0.1667, 0.5297], ["C", 0.6667, 0.5, 0.5297], ["C", 0.8333, 0.8333, 0.5297], ["C", 0.6667, 1.0, 0.5297], ["C", 0.8333, 0.3333, 0.5297], ["C", 0.0, 0.6667, 0.5297], ["C", 0.0, 0.1667, 0.5297], ["Si", 0.1667, 0.5, 0.4884], ["Si", 0.3333, 0.8333, 0.4884], ["Si", 0.1667, 1.0, 0.4884], ["Si", 0.3333, 0.3333, 0.4884], ["Si", 0.5, 0.6667, 0.4884], ["Si", 0.5, 0.1667, 0.4884], ["Si", 0.6667, 0.5, 0.4884], ["Si", 0.8333, 0.8333, 0.4884], ["Si", 0.6667, 1.0, 0.4884], ["Si", 0.8333, 0.3333, 0.4884], ["Si", 0.0, 0.6667, 0.4884], ["Si", 0.0, 0.1667, 0.4884], ["C", 0.1667, 0.6667, 0.4746], ["C", 0.3333, 0.0, 0.4746], ["C", 0.1667, 0.1667, 0.4746], ["C", 0.3333, 0.5, 0.4746], ["C", 0.5, 0.8333, 0.4746], ["C", 0.5, 0.3333, 0.4746], ["C", 0.6667, 0.6667, 0.4746], ["C", 0.8333, 0.0, 0.4746], ["C", 0.6667, 0.1667, 0.4746], ["C", 0.8333, 0.5, 0.4746], ["C", 0.0, 0.8333, 0.4746], ["C", 0.0, 0.3333, 0.4746], ["Si", 0.1667, 0.6667, 0.4334], ["Si", 0.3333, 0.0, 0.4334], ["Si", 0.1667, 0.1667, 0.4334], ["Si", 0.3333, 0.5, 0.4334], ["Si", 0.5, 0.8333, 0.4334], ["Si", 0.5, 0.3333, 0.4334], ["Si", 0.6667, 0.6667, 0.4334], ["Si", 0.8333, 0.0, 0.4334], ["Si", 0.6667, 0.1667, 0.4334], ["Si", 0.8333, 0.5, 0.4334], ["Si", 0.0, 0.8333, 0.4334], ["Si", 0.0, 0.3333, 0.4334], ["C", 1.0, 0.5, 0.4198], ["C", 0.1667, 0.8333, 0.4198], ["C", 0.0, 0.0, 0.4198], ["C", 0.1667, 0.3333, 0.4198], ["C", 0.3333, 0.6667, 0.4198], ["C", 0.3333, 0.1667, 0.4198], ["C", 0.5, 0.5, 0.4198], ["C", 0.6667, 0.8333, 0.4198], ["C", 0.5, 1.0, 0.4198], ["C", 0.6667, 0.3333, 0.4198], ["C", 0.8333, 0.6667, 0.4198], ["C", 0.8333, 0.1667, 0.4198], ["Si", 1.0, 0.5, 0.3784], ["Si", 0.1667, 0.8333, 0.3784], ["Si", 0.0, 0.0, 0.3784], ["Si", 0.1667, 0.3333, 0.3784], ["Si", 0.3333, 0.6667, 0.3784], ["Si", 0.3333, 0.1667, 0.3784], ["Si", 0.5, 0.5, 0.3784], ["Si", 0.6667, 0.8333, 0.3784], ["Si", 0.5, 1.0, 0.3784], ["Si", 0.6667, 0.3333, 0.3784], ["Si", 0.8333, 0.6667, 0.3784], ["Si", 0.8333, 0.1667, 0.3784], ["C", 0.1667, 0.6667, 0.3647], ["C", 0.3333, 0.0, 0.3647], ["C", 0.1667, 0.1667, 0.3647], ["C", 0.3333, 0.5, 0.3647], ["C", 0.5, 0.8333, 0.3647], ["C", 0.5, 0.3333, 0.3647], ["C", 0.6667, 0.6667, 0.3647], ["C", 0.8333, 0.0, 0.3647], ["C", 0.6667, 0.1667, 0.3647], ["C", 0.8333, 0.5, 0.3647], ["C", 0.0, 0.8333, 0.3647], ["C", 0.0, 0.3333, 0.3647], ["H", 0.1667, 0.6667, 0.3413], ["H", 0.3333, 0.0, 0.3413], ["H", 0.1667, 0.1667, 0.3413], ["H", 0.3333, 0.5, 0.3413], ["H", 0.5, 0.8333, 0.3413], ["H", 0.5, 0.3333, 0.3413], ["H", 0.6667, 0.6667, 0.3413], ["H", 0.8333, 0.0, 0.3413], ["H", 0.6667, 0.1667, 0.3413], ["H", 0.8333, 0.5, 0.3413], ["H", 0.0, 0.8333, 0.3413], ["H", 0.0, 0.3333, 0.3413], ["Si", 0.0015, 0.5046, 0.0004], ["Si", 0.1675, 0.8367, 0.0004], ["Si", 0.0029, 0.0062, 0.9992], ["Si", 0.1661, 0.3375, 0.0002], ["Si", 0.3357, 0.6714, 0.0005], ["Si", 0.335, 0.1752, 0.0007], ["Si", 0.5044, 0.5074, 0.9997], ["Si", 0.6682, 0.8402, 0.0001], ["Si", 0.5014, 0.0039, 0.0009], ["Si", 0.6675, 0.3386, 0.9995], ["Si", 0.837, 0.6721, 0.9987], ["Si", 0.834, 0.1709, 0.9993], ["C", 0.1692, 0.6712, 0.0139], ["C", 0.3341, 0.0048, 0.0135], ["C", 0.1675, 0.172, 0.0138], ["C", 0.3352, 0.5037, 0.0132], ["C", 0.5006, 0.8371, 0.0142], ["C", 0.5022, 0.34, 0.0137], ["C", 0.6705, 0.6729, 0.0131], ["C", 0.8355, 0.0049, 0.0133], ["C", 0.6677, 0.1712, 0.0133], ["C", 0.8344, 0.5046, 0.0133], ["C", 0.0015, 0.8378, 0.013], ["C", 0.9999, 0.3366, 0.0138], ["Si", 0.1672, 0.6675, 0.0551], ["Si", 0.3333, 0.0007, 0.0549], ["Si", 0.1665, 0.1675, 0.055], ["Si", 0.3337, 0.5004, 0.0548], ["Si", 0.5, 0.8339, 0.0552], ["Si", 0.5005, 0.3347, 0.0549], ["Si", 0.6676, 0.6677, 0.0546], ["Si", 0.8339, 0.0008, 0.0547], ["Si", 0.6671, 0.1676, 0.0548], ["Si", 0.8333, 0.5008, 0.0547], ["Si", 0.9999, 0.8339, 0.0546], ["Si", 0.9997, 0.3335, 0.0549], ["C", 0.1667, 0.5, 0.0686], ["C", 0.3333, 0.8333, 0.0686], ["C", 0.1667, 1.0, 0.0686], ["C", 0.3333, 0.3333, 0.0686], ["C", 0.5, 0.6667, 0.0686], ["C", 0.5, 0.1667, 0.0686], ["C", 0.6667, 0.5, 0.0686], ["C", 0.8333, 0.8333, 0.0686], ["C", 0.6667, 1.0, 0.0686], ["C", 0.8333, 0.3333, 0.0686], ["C", 0.0, 0.6667, 0.0686], ["C", 0.0, 0.1667, 0.0686], ["Si", 0.1667, 0.5, 0.1099], ["Si", 0.3333, 0.8333, 0.1099], ["Si", 0.1667, 1.0, 0.1099], ["Si", 0.3333, 0.3333, 0.1099], ["Si", 0.5, 0.6667, 0.1099], ["Si", 0.5, 0.1667, 0.1099], ["Si", 0.6667, 0.5, 0.1099], ["Si", 0.8333, 0.8333, 0.1099], ["Si", 0.6667, 1.0, 0.1099], ["Si", 0.8333, 0.3333, 0.1099], ["Si", 0.0, 0.6667, 0.1099], ["Si", 0.0, 0.1667, 0.1099], ["C", 0.1667, 0.6667, 0.1237], ["C", 0.3333, 0.0, 0.1237], ["C", 0.1667, 0.1667, 0.1237], ["C", 0.3333, 0.5, 0.1237], ["C", 0.5, 0.8333, 0.1237], ["C", 0.5, 0.3333, 0.1237], ["C", 0.6667, 0.6667, 0.1237], ["C", 0.8333, 0.0, 0.1237], ["C", 0.6667, 0.1667, 0.1237], ["C", 0.8333, 0.5, 0.1237], ["C", 0.0, 0.8333, 0.1237], ["C", 0.0, 0.3333, 0.1237], ["Si", 0.1667, 0.6667, 0.1649], ["Si", 0.3333, 0.0, 0.1649], ["Si", 0.1667, 0.1667, 0.1649], ["Si", 0.3333, 0.5, 0.1649], ["Si", 0.5, 0.8333, 0.1649], ["Si", 0.5, 0.3333, 0.1649], ["Si", 0.6667, 0.6667, 0.1649], ["Si", 0.8333, 0.0, 0.1649], ["Si", 0.6667, 0.1667, 0.1649], ["Si", 0.8333, 0.5, 0.1649], ["Si", 0.0, 0.8333, 0.1649], ["Si", 0.0, 0.3333, 0.1649], ["C", 1.0, 0.5, 0.1785], ["C", 0.1667, 0.8333, 0.1785], ["C", 0.0, 0.0, 0.1785], ["C", 0.1667, 0.3333, 0.1785], ["C", 0.3333, 0.6667, 0.1785], ["C", 0.3333, 0.1667, 0.1785], ["C", 0.5, 0.5, 0.1785], ["C", 0.6667, 0.8333, 0.1785], ["C", 0.5, 1.0, 0.1785], ["C", 0.6667, 0.3333, 0.1785], ["C", 0.8333, 0.6667, 0.1785], ["C", 0.8333, 0.1667, 0.1785], ["Si", 1.0, 0.5, 0.2199], ["Si", 0.1667, 0.8333, 0.2199], ["Si", 0.0, 0.0, 0.2199], ["Si", 0.1667, 0.3333, 0.2199], ["Si", 0.3333, 0.6667, 0.2199], ["Si", 0.3333, 0.1667, 0.2199], ["Si", 0.5, 0.5, 0.2199], ["Si", 0.6667, 0.8333, 0.2199], ["Si", 0.5, 1.0, 0.2199], ["Si", 0.6667, 0.3333, 0.2199], ["Si", 0.8333, 0.6667, 0.2199], ["Si", 0.8333, 0.1667, 0.2199], ["C", 0.1667, 0.6667, 0.2337], ["C", 0.3333, 0.0, 0.2337], ["C", 0.1667, 0.1667, 0.2337], ["C", 0.3333, 0.5, 0.2337], ["C", 0.5, 0.8333, 0.2337], ["C", 0.5, 0.3333, 0.2337], ["C", 0.6667, 0.6667, 0.2337], ["C", 0.8333, 0.0, 0.2337], ["C", 0.6667, 0.1667, 0.2337], ["C", 0.8333, 0.5, 0.2337], ["C", 0.0, 0.8333, 0.2337], ["C", 0.0, 0.3333, 0.2337], ["H", 0.1667, 0.6667, 0.257], ["H", 0.3333, 0.0, 0.257], ["H", 0.1667, 0.1667, 0.257], ["H", 0.3333, 0.5, 0.257], ["H", 0.5, 0.8333, 0.257], ["H", 0.5, 0.3333, 0.257], ["H", 0.6667, 0.6667, 0.257], ["H", 0.8333, 0.0, 0.257], ["H", 0.6667, 0.1667, 0.257], ["H", 0.8333, 0.5, 0.257], ["H", 0.0, 0.8333, 0.257], ["H", 0.0, 0.3333, 0.257], ["Zr", 0.7208, 0.3176, 0.7329], ["O", 0.8253, 0.8384, 0.6891], ["O", 0.7187, 0.1045, 0.6887], ["O", 0.4423, 0.546, 0.7423], ["Zr", 0.6544, 0.4845, 0.9342], ["O", 0.6937, 0.6319, 0.7963], ["O", 0.8962, 0.5176, 0.7446], ["Zr", 0.7744, 0.8726, 0.8871], ["Zr", 0.3379, 0.0365, 0.716], ["O", 0.421, 0.9709, 0.7458], ["O", 0.3364, 0.1794, 0.965], ["O", 0.3459, 0.0947, 0.7932], ["O", 0.1863, 0.3398, 0.6356], ["O", 0.2096, 0.5596, 0.6867], ["O", 0.6289, 0.8694, 0.7466], ["O", 0.183, 0.3194, 0.8549], ["Zr", 0.8406, 0.3101, 0.6574], ["O", 0.0272, 0.3453, 0.9125], ["O", 0.5567, 0.0603, 0.8459], ["O", 0.6522, 0.8447, 0.9647], ["O", 0.5111, 0.3476, 0.9044], ["O", 0.5711, 0.54, 0.694], ["O", 0.3138, 0.1579, 0.6347], ["O", 0.153, 0.9992, 0.6902], ["O", 0.1314, 0.908, 0.7447], ["O", 0.1067, 0.6352, 0.9116], ["Zr", 0.0938, 0.6362, 0.8174], ["O", 0.0176, 0.5176, 0.9653], ["Zr", 0.4268, 0.8175, 0.7681], ["O", 0.9346, 0.8244, 0.8947], ["O", 0.0906, 0.0405, 0.8173], ["O", 0.7603, 0.1763, 0.7526], ["O", 0.1566, 0.3402, 0.964], ["Zr", 0.922, 0.1784, 0.7202], ["Zr", 0.2421, 0.4668, 0.7721], ["O", 0.3498, 0.1416, 0.8607], ["Zr", 0.5731, 0.9377, 0.6668], ["O", 0.5788, 0.8659, 0.9082], ["Zr", 0.1617, 0.5174, 0.9362], ["O", 0.5987, 0.9323, 0.796], ["O", 0.3398, 0.6745, 0.6355], ["Al", 0.6722, 0.0035, 0.83], ["O", 0.8128, 0.719, 0.7408], ["Al", 0.7596, 0.0275, 0.7722], ["O", 0.9255, 0.0537, 0.754], ["O", 0.7389, 0.3835, 0.8611], ["O", 0.1567, 0.8558, 0.847], ["Al", 0.8314, 0.8392, 0.6504], ["O", 0.8444, 0.6723, 0.9625], ["O", 0.1835, 0.9286, 0.9106], ["Zr", 0.9875, 0.8229, 0.7124], ["Al", 0.7977, 0.5924, 0.7703], ["Zr", 0.3458, 0.3778, 0.8822], ["O", 0.4889, 0.0703, 0.9124], ["Zr", 0.0535, 0.2044, 0.8236], ["O", 0.0879, 0.3644, 0.7375], ["Zr", 0.5158, 0.6953, 0.9347], ["O", 0.662, 0.3467, 0.9639], ["O", 0.0032, 0.4939, 0.6364], ["O", 0.8297, 0.1678, 0.9636], ["O", 0.2358, 0.6464, 0.7517], ["O", 0.5304, 0.2323, 0.7091], ["Zr", 0.209, 0.7263, 0.6631], ["O", 0.1927, 0.2699, 0.7871], ["Zr", 0.3343, 0.0258, 0.9406], ["Zr", 0.3475, 0.9939, 0.8281], ["O", 0.8419, 0.0321, 0.9167], ["Zr", 0.0077, 0.7395, 0.9278], ["O", 0.3403, 0.5211, 0.9123], ["O", 0.9477, 0.032, 0.8631], ["O", 0.3694, 0.9009, 0.6844], ["O", 0.2967, 0.188, 0.7392], ["O", 0.887, 0.3631, 0.7016], ["Zr", 0.4577, 0.3807, 0.724], ["O", 0.5204, 0.5254, 0.9635], ["O", 0.8387, 0.5402, 0.9131], ["O", 0.681, 0.8518, 0.6353], ["O", 0.1045, 0.4565, 0.8022], ["O", 0.6921, 0.3297, 0.6358], ["O", 0.6615, 0.6682, 0.9128], ["O", 0.6625, 0.8482, 0.8476], ["O", 0.4979, 0.003, 0.9647], ["Zr", 0.637, 0.7199, 0.7203], ["O", 0.511, 0.0032, 0.6326], ["Zr", 0.1696, 0.0713, 0.7751], ["O", 0.8391, 0.1156, 0.8113], ["Zr", 0.6702, 0.0627, 0.9309], ["O", 0.9423, 0.6351, 0.7957], ["O", 0.3101, 0.3357, 0.6881], ["Zr", 0.9129, 0.4345, 0.887], ["O", 0.6326, 0.4233, 0.7536], ["O", 0.4954, 0.5169, 0.6341], ["O", 0.9901, 0.9943, 0.6345], ["O", 0.1612, 0.8248, 0.6327], ["O", 0.339, 0.665, 0.9641], ["Zr", 0.5705, 0.2191, 0.8772], ["Zr", 0.3905, 0.5333, 0.6678], ["O", 0.4094, 0.6307, 0.7952], ["Zr", 0.0765, 0.5417, 0.7221], ["O", 0.3017, 0.8093, 0.8049], ["Zr", 0.5682, 0.6558, 0.8215], ["O", 0.8337, 0.6919, 0.6348], ["O", 0.5175, 0.746, 0.6868], ["O", 0.8348, 0.161, 0.6324], ["O", 0.0542, 0.6929, 0.6952], ["O", 0.1825, 0.1769, 0.905], ["O", 0.4891, 0.5106, 0.8528], ["O", 0.1709, 0.84, 0.9639], ["Zr", 0.038, 0.1714, 0.933], ["O", 0.0143, 0.02, 0.9637], ["Zr", 0.1679, 0.1658, 0.6622], ["Zr", 0.1159, 0.9955, 0.8714], ["O", 0.0411, 0.5329, 0.8547], ["O", 0.0022, 0.1668, 0.684], ["O", 0.7459, 0.2234, 0.9012]]}, "structure_after_r2scan": {"lattice_angstrom": [[9.228, 5.328, 0.0], [-9.228, 5.328, 0.0], [0.0, 0.0, 45.801]], "sites_fractional": [["Si", 0.0014, 0.5015, 0.5981], ["Si", 0.1659, 0.8332, 0.5974], ["Si", 0.9988, 0.998, 0.5976], ["Si", 0.1706, 0.3341, 0.5999], ["Si", 0.3339, 0.667, 0.5986], ["Si", 0.3312, 0.1639, 0.5994], ["Si", 0.4998, 0.502, 0.5988], ["Si", 0.6659, 0.8344, 0.5981], ["Si", 0.5015, 0.0014, 0.5981], ["Si", 0.6688, 0.3331, 0.5992], ["Si", 0.8332, 0.669, 0.5989], ["Si", 0.8343, 0.1661, 0.5969], ["C", 0.1676, 0.6662, 0.5846], ["C", 0.3342, 0.0001, 0.5848], ["C", 0.1655, 0.1662, 0.5851], ["C", 0.3331, 0.5007, 0.5849], ["C", 0.4998, 0.833, 0.5849], ["C", 0.5006, 0.3332, 0.5864], ["C", 0.6663, 0.6677, 0.5848], ["C", 0.8329, 0.9991, 0.5843], ["C", 0.6677, 0.1676, 0.5842], ["C", 0.8341, 0.5018, 0.5855], ["C", 0.9999, 0.8334, 0.5841], ["C", 0.0029, 0.3347, 0.5853], ["Si", 0.1668, 0.6661, 0.5433], ["Si", 0.3335, 0.0002, 0.5436], ["Si", 0.1663, 0.1665, 0.5437], ["Si", 0.3329, 0.5, 0.5437], ["Si", 0.4999, 0.8328, 0.5435], ["Si", 0.5002, 0.3331, 0.5442], ["Si", 0.6664, 0.6668, 0.5436], ["Si", 0.8331, 0.9996, 0.5431], ["Si", 0.6666, 0.167, 0.5433], ["Si", 0.8333, 0.5004, 0.5438], ["Si", 0.9999, 0.8333, 0.5432], ["Si", 0.0011, 0.3338, 0.5437], ["C", 0.1667, 0.5, 0.5297], ["C", 0.3333, 0.8333, 0.5297], ["C", 0.1667, 1.0, 0.5297], ["C", 0.3333, 0.3333, 0.5297], ["C", 0.5, 0.6667, 0.5297], ["C", 0.5, 0.1667, 0.5297], ["C", 0.6667, 0.5, 0.5297], ["C", 0.8333, 0.8333, 0.5297], ["C", 0.6667, 1.0, 0.5297], ["C", 0.8333, 0.3333, 0.5297], ["C", 0.0, 0.6667, 0.5297], ["C", 0.0, 0.1667, 0.5297], ["Si", 0.1667, 0.5, 0.4884], ["Si", 0.3333, 0.8333, 0.4884], ["Si", 0.1667, 1.0, 0.4884], ["Si", 0.3333, 0.3333, 0.4884], ["Si", 0.5, 0.6667, 0.4884], ["Si", 0.5, 0.1667, 0.4884], ["Si", 0.6667, 0.5, 0.4884], ["Si", 0.8333, 0.8333, 0.4884], ["Si", 0.6667, 1.0, 0.4884], ["Si", 0.8333, 0.3333, 0.4884], ["Si", 0.0, 0.6667, 0.4884], ["Si", 0.0, 0.1667, 0.4884], ["C", 0.1667, 0.6667, 0.4746], ["C", 0.3333, 0.0, 0.4746], ["C", 0.1667, 0.1667, 0.4746], ["C", 0.3333, 0.5, 0.4746], ["C", 0.5, 0.8333, 0.4746], ["C", 0.5, 0.3333, 0.4746], ["C", 0.6667, 0.6667, 0.4746], ["C", 0.8333, 0.0, 0.4746], ["C", 0.6667, 0.1667, 0.4746], ["C", 0.8333, 0.5, 0.4746], ["C", 0.0, 0.8333, 0.4746], ["C", 0.0, 0.3333, 0.4746], ["Si", 0.1667, 0.6667, 0.4334], ["Si", 0.3333, 0.0, 0.4334], ["Si", 0.1667, 0.1667, 0.4334], ["Si", 0.3333, 0.5, 0.4334], ["Si", 0.5, 0.8333, 0.4334], ["Si", 0.5, 0.3333, 0.4334], ["Si", 0.6667, 0.6667, 0.4334], ["Si", 0.8333, 0.0, 0.4334], ["Si", 0.6667, 0.1667, 0.4334], ["Si", 0.8333, 0.5, 0.4334], ["Si", 0.0, 0.8333, 0.4334], ["Si", 0.0, 0.3333, 0.4334], ["C", 1.0, 0.5, 0.4198], ["C", 0.1667, 0.8333, 0.4198], ["C", 0.0, 0.0, 0.4198], ["C", 0.1667, 0.3333, 0.4198], ["C", 0.3333, 0.6667, 0.4198], ["C", 0.3333, 0.1667, 0.4198], ["C", 0.5, 0.5, 0.4198], ["C", 0.6667, 0.8333, 0.4198], ["C", 0.5, 1.0, 0.4198], ["C", 0.6667, 0.3333, 0.4198], ["C", 0.8333, 0.6667, 0.4198], ["C", 0.8333, 0.1667, 0.4198], ["Si", 1.0, 0.5, 0.3784], ["Si", 0.1667, 0.8333, 0.3784], ["Si", 0.0, 0.0, 0.3784], ["Si", 0.1667, 0.3333, 0.3784], ["Si", 0.3333, 0.6667, 0.3784], ["Si", 0.3333, 0.1667, 0.3784], ["Si", 0.5, 0.5, 0.3784], ["Si", 0.6667, 0.8333, 0.3784], ["Si", 0.5, 1.0, 0.3784], ["Si", 0.6667, 0.3333, 0.3784], ["Si", 0.8333, 0.6667, 0.3784], ["Si", 0.8333, 0.1667, 0.3784], ["C", 0.1667, 0.6667, 0.3647], ["C", 0.3333, 0.0, 0.3647], ["C", 0.1667, 0.1667, 0.3647], ["C", 0.3333, 0.5, 0.3647], ["C", 0.5, 0.8333, 0.3647], ["C", 0.5, 0.3333, 0.3647], ["C", 0.6667, 0.6667, 0.3647], ["C", 0.8333, 0.0, 0.3647], ["C", 0.6667, 0.1667, 0.3647], ["C", 0.8333, 0.5, 0.3647], ["C", 0.0, 0.8333, 0.3647], ["C", 0.0, 0.3333, 0.3647], ["H", 0.1667, 0.6667, 0.3413], ["H", 0.3333, 0.0, 0.3413], ["H", 0.1667, 0.1667, 0.3413], ["H", 0.3333, 0.5, 0.3413], ["H", 0.5, 0.8333, 0.3413], ["H", 0.5, 0.3333, 0.3413], ["H", 0.6667, 0.6667, 0.3413], ["H", 0.8333, 0.0, 0.3413], ["H", 0.6667, 0.1667, 0.3413], ["H", 0.8333, 0.5, 0.3413], ["H", 0.0, 0.8333, 0.3413], ["H", 0.0, 0.3333, 0.3413], ["Si", 0.9999, 0.5013, 0.9999], ["Si", 0.1658, 0.8316, 0.001], ["Si", 0.0003, 0.9991, 0.9998], ["Si", 0.1635, 0.3307, 0.0001], ["Si", 0.3326, 0.665, 0.0002], ["Si", 0.3329, 0.1695, 0.0007], ["Si", 0.502, 0.5008, 0.9999], ["Si", 0.6655, 0.8345, 0.9998], ["Si", 0.4991, 0.9982, 0.001], ["Si", 0.6652, 0.3318, 0.9997], ["Si", 0.8335, 0.6654, 0.9988], ["Si", 0.8316, 0.1647, 0.9989], ["C", 0.1675, 0.6663, 0.0139], ["C", 0.3327, 0.0004, 0.0137], ["C", 0.1656, 0.1666, 0.0139], ["C", 0.3329, 0.4981, 0.013], ["C", 0.4981, 0.8316, 0.014], ["C", 0.5003, 0.3345, 0.0138], ["C", 0.668, 0.668, 0.013], ["C", 0.8332, 0.9996, 0.0132], ["C", 0.6662, 0.1657, 0.0133], ["C", 0.8325, 0.4991, 0.0132], ["C", 0.999, 0.8317, 0.0133], ["C", 0.9978, 0.3327, 0.0131], ["Si", 0.167, 0.6666, 0.0551], ["Si", 0.3331, 0.0, 0.055], ["Si", 0.1664, 0.1668, 0.055], ["Si", 0.3332, 0.4994, 0.0547], ["Si", 0.4994, 0.8328, 0.0551], ["Si", 0.5001, 0.3338, 0.0549], ["Si", 0.6673, 0.667, 0.0546], ["Si", 0.8332, 0.9999, 0.0546], ["Si", 0.6669, 0.1667, 0.0547], ["Si", 0.8331, 0.4998, 0.0546], ["Si", 0.9993, 0.8327, 0.0547], ["Si", 0.9991, 0.3329, 0.0546], ["C", 0.1667, 0.5, 0.0686], ["C", 0.3333, 0.8333, 0.0686], ["C", 0.1667, 1.0, 0.0686], ["C", 0.3333, 0.3333, 0.0686], ["C", 0.5, 0.6667, 0.0686], ["C", 0.5, 0.1667, 0.0686], ["C", 0.6667, 0.5, 0.0686], ["C", 0.8333, 0.8333, 0.0686], ["C", 0.6667, 1.0, 0.0686], ["C", 0.8333, 0.3333, 0.0686], ["C", 0.0, 0.6667, 0.0686], ["C", 0.0, 0.1667, 0.0686], ["Si", 0.1667, 0.5, 0.1099], ["Si", 0.3333, 0.8333, 0.1099], ["Si", 0.1667, 1.0, 0.1099], ["Si", 0.3333, 0.3333, 0.1099], ["Si", 0.5, 0.6667, 0.1099], ["Si", 0.5, 0.1667, 0.1099], ["Si", 0.6667, 0.5, 0.1099], ["Si", 0.8333, 0.8333, 0.1099], ["Si", 0.6667, 1.0, 0.1099], ["Si", 0.8333, 0.3333, 0.1099], ["Si", 0.0, 0.6667, 0.1099], ["Si", 0.0, 0.1667, 0.1099], ["C", 0.1667, 0.6667, 0.1237], ["C", 0.3333, 0.0, 0.1237], ["C", 0.1667, 0.1667, 0.1237], ["C", 0.3333, 0.5, 0.1237], ["C", 0.5, 0.8333, 0.1237], ["C", 0.5, 0.3333, 0.1237], ["C", 0.6667, 0.6667, 0.1237], ["C", 0.8333, 0.0, 0.1237], ["C", 0.6667, 0.1667, 0.1237], ["C", 0.8333, 0.5, 0.1237], ["C", 0.0, 0.8333, 0.1237], ["C", 0.0, 0.3333, 0.1237], ["Si", 0.1667, 0.6667, 0.1649], ["Si", 0.3333, 0.0, 0.1649], ["Si", 0.1667, 0.1667, 0.1649], ["Si", 0.3333, 0.5, 0.1649], ["Si", 0.5, 0.8333, 0.1649], ["Si", 0.5, 0.3333, 0.1649], ["Si", 0.6667, 0.6667, 0.1649], ["Si", 0.8333, 0.0, 0.1649], ["Si", 0.6667, 0.1667, 0.1649], ["Si", 0.8333, 0.5, 0.1649], ["Si", 0.0, 0.8333, 0.1649], ["Si", 0.0, 0.3333, 0.1649], ["C", 1.0, 0.5, 0.1785], ["C", 0.1667, 0.8333, 0.1785], ["C", 0.0, 0.0, 0.1785], ["C", 0.1667, 0.3333, 0.1785], ["C", 0.3333, 0.6667, 0.1785], ["C", 0.3333, 0.1667, 0.1785], ["C", 0.5, 0.5, 0.1785], ["C", 0.6667, 0.8333, 0.1785], ["C", 0.5, 1.0, 0.1785], ["C", 0.6667, 0.3333, 0.1785], ["C", 0.8333, 0.6667, 0.1785], ["C", 0.8333, 0.1667, 0.1785], ["Si", 1.0, 0.5, 0.2199], ["Si", 0.1667, 0.8333, 0.2199], ["Si", 0.0, 0.0, 0.2199], ["Si", 0.1667, 0.3333, 0.2199], ["Si", 0.3333, 0.6667, 0.2199], ["Si", 0.3333, 0.1667, 0.2199], ["Si", 0.5, 0.5, 0.2199], ["Si", 0.6667, 0.8333, 0.2199], ["Si", 0.5, 1.0, 0.2199], ["Si", 0.6667, 0.3333, 0.2199], ["Si", 0.8333, 0.6667, 0.2199], ["Si", 0.8333, 0.1667, 0.2199], ["C", 0.1667, 0.6667, 0.2337], ["C", 0.3333, 0.0, 0.2337], ["C", 0.1667, 0.1667, 0.2337], ["C", 0.3333, 0.5, 0.2337], ["C", 0.5, 0.8333, 0.2337], ["C", 0.5, 0.3333, 0.2337], ["C", 0.6667, 0.6667, 0.2337], ["C", 0.8333, 0.0, 0.2337], ["C", 0.6667, 0.1667, 0.2337], ["C", 0.8333, 0.5, 0.2337], ["C", 0.0, 0.8333, 0.2337], ["C", 0.0, 0.3333, 0.2337], ["H", 0.1667, 0.6667, 0.257], ["H", 0.3333, 0.0, 0.257], ["H", 0.1667, 0.1667, 0.257], ["H", 0.3333, 0.5, 0.257], ["H", 0.5, 0.8333, 0.257], ["H", 0.5, 0.3333, 0.257], ["H", 0.6667, 0.6667, 0.257], ["H", 0.8333, 0.0, 0.257], ["H", 0.6667, 0.1667, 0.257], ["H", 0.8333, 0.5, 0.257], ["H", 0.0, 0.8333, 0.257], ["H", 0.0, 0.3333, 0.257], ["Zr", 0.7051, 0.2832, 0.7362], ["O", 0.8151, 0.8205, 0.6889], ["O", 0.7013, 0.0461, 0.6919], ["O", 0.4302, 0.5178, 0.7417], ["Zr", 0.6423, 0.461, 0.9338], ["O", 0.6735, 0.6127, 0.795], ["O", 0.8809, 0.4825, 0.7456], ["Zr", 0.7656, 0.8422, 0.8887], ["Zr", 0.3277, 0.0076, 0.7161], ["O", 0.4074, 0.9388, 0.7457], ["O", 0.3332, 0.1708, 0.9649], ["O", 0.3464, 0.0844, 0.7901], ["O", 0.1861, 0.3344, 0.6359], ["O", 0.1817, 0.5278, 0.6843], ["O", 0.6082, 0.8356, 0.7465], ["O", 0.1709, 0.2828, 0.8544], ["Zr", 0.8431, 0.3208, 0.6565], ["O", 0.0207, 0.3219, 0.9127], ["O", 0.5413, 0.0376, 0.8422], ["O", 0.6481, 0.8355, 0.9642], ["O", 0.4998, 0.3243, 0.9036], ["O", 0.5639, 0.5128, 0.694], ["O", 0.3111, 0.1515, 0.6344], ["O", 0.1429, 0.974, 0.6893], ["O", 0.1213, 0.8843, 0.744], ["O", 0.0951, 0.6051, 0.9098], ["Zr", 0.0745, 0.6213, 0.818], ["O", 0.0157, 0.5183, 0.9643], ["Zr", 0.4081, 0.7808, 0.7677], ["O", 0.9287, 0.7973, 0.8986], ["O", 0.1001, 0.001, 0.8167], ["O", 0.7434, 0.137, 0.7545], ["O", 0.1512, 0.3268, 0.9639], ["Zr", 0.8943, 0.1343, 0.7186], ["Zr", 0.2128, 0.4306, 0.772], ["O", 0.339, 0.1115, 0.8609], ["Zr", 0.5518, 0.9074, 0.6669], ["O", 0.5729, 0.8453, 0.9088], ["Zr", 0.155, 0.4962, 0.9358], ["O", 0.5868, 0.8743, 0.7976], ["O", 0.3324, 0.6693, 0.6354], ["Al", 0.6556, 0.9709, 0.8301], ["O", 0.7968, 0.6865, 0.7395], ["Al", 0.7443, 0.9845, 0.7722], ["O", 0.9051, 0.0092, 0.752], ["O", 0.7237, 0.365, 0.8625], ["O", 0.1487, 0.8227, 0.8483], ["Al", 0.8248, 0.8304, 0.6504], ["O", 0.837, 0.6589, 0.9627], ["O", 0.1834, 0.894, 0.9117], ["Zr", 0.9721, 0.7999, 0.7125], ["Al", 0.778, 0.5657, 0.7701], ["Zr", 0.3372, 0.3578, 0.8818], ["O", 0.4867, 0.0549, 0.9129], ["Zr", 0.0325, 0.1396, 0.8272], ["O", 0.0616, 0.3291, 0.7366], ["Zr", 0.5076, 0.6762, 0.9357], ["O", 0.6565, 0.332, 0.9641], ["O", 0.0021, 0.4992, 0.6352], ["O", 0.8258, 0.1554, 0.963], ["O", 0.2295, 0.6172, 0.7475], ["O", 0.5198, 0.2021, 0.7105], ["Zr", 0.184, 0.7014, 0.6624], ["O", 0.1502, 0.2298, 0.7881], ["Zr", 0.3315, 0.0152, 0.9411], ["Zr", 0.3287, 0.9767, 0.8254], ["O", 0.8391, 0.0116, 0.9159], ["Zr", 0.0025, 0.708, 0.9306], ["O", 0.333, 0.5035, 0.9123], ["O", 0.9454, 0.9893, 0.8625], ["O", 0.3505, 0.8728, 0.6842], ["O", 0.2807, 0.164, 0.7375], ["O", 0.8562, 0.3238, 0.7014], ["Zr", 0.4493, 0.357, 0.7236], ["O", 0.5155, 0.5123, 0.9636], ["O", 0.8288, 0.5129, 0.9146], ["O", 0.6763, 0.8447, 0.635], ["O", 0.0869, 0.4605, 0.7968], ["O", 0.6912, 0.3315, 0.6351], ["O", 0.6495, 0.6438, 0.9127], ["O", 0.6532, 0.8254, 0.8501], ["O", 0.4941, 0.9944, 0.9648], ["Zr", 0.6204, 0.6912, 0.7191], ["O", 0.5141, 0.0017, 0.6333], ["Zr", 0.1619, 0.0515, 0.7732], ["O", 0.8254, 0.0745, 0.8115], ["Zr", 0.6658, 0.042, 0.931], ["O", 0.9224, 0.6182, 0.7958], ["O", 0.3019, 0.314, 0.6875], ["Zr", 0.9023, 0.4084, 0.8869], ["O", 0.6174, 0.3946, 0.755], ["O", 0.4924, 0.5125, 0.634], ["O", 0.9837, 0.9858, 0.6342], ["O", 0.1586, 0.8189, 0.6326], ["O", 0.3325, 0.6527, 0.9636], ["Zr", 0.5604, 0.1901, 0.8762], ["Zr", 0.369, 0.5061, 0.6664], ["O", 0.3832, 0.5927, 0.7949], ["Zr", 0.0566, 0.5067, 0.7217], ["O", 0.2852, 0.7912, 0.803], ["Zr", 0.5514, 0.6403, 0.8203], ["O", 0.8309, 0.6864, 0.6342], ["O", 0.4976, 0.7123, 0.6858], ["O", 0.8394, 0.1702, 0.6329], ["O", 0.0295, 0.6621, 0.695], ["O", 0.1774, 0.1485, 0.9062], ["O", 0.4719, 0.4931, 0.8524], ["O", 0.1692, 0.8321, 0.9648], ["Zr", 0.0333, 0.1504, 0.9334], ["O", 0.0097, 0.0061, 0.9644], ["Zr", 0.1612, 0.1428, 0.6628], ["Zr", 0.1145, 0.9561, 0.8751], ["O", 0.0198, 0.4938, 0.8529], ["O", 0.9977, 0.1475, 0.684], ["O", 0.7405, 0.1907, 0.8977]]}, "definitions": "The barrier for holes is the channel's valence edge less the insulator's, and that for electrons is the insulator's conduction edge less the channel's. By our own rule, the glass's valence edge passes over one filled level for every 20 anions, which in oxides usually puts it 0.2 to 0.7 eV under the highest, and with nitrogen can put it further. Its conduction edge passes over up to as many empty levels that are spread over fewer than ten atoms.", "run_times": ["r²SCAN and HSE06 on the channel's crystal (8 atoms): 8 s on 16 vCPUs (Intel Xeon).", "melt, quench and vibrations of the glass with PET-MAD, 6 runs (103 atoms): 2,084 to 2,220 s each on 4 vCPUs (AMD EPYC).", "r²SCAN relaxation of the glass in the DFT code, 6 runs (103 atoms): 127 to 911 s each on 16 vCPUs (AMD EPYC, Intel Xeon).", "levels of the glass in the DFT code, once with HSE06 and twice with dielectric-dependent PBE0, 6 runs (103 atoms): 203 to 425 s each on 16 vCPUs (AMD EPYC, Intel Xeon).", "melt and quench of the insulator on the channel with PET-MAD, 10 runs (283 atoms): 1,356 to 1,946 s each on 16 vCPUs (AMD EPYC).", "r²SCAN relaxation of the stack in the DFT code, 10 runs (379 atoms): 182 to 670 s each on 16 vCPUs (AMD EPYC, Intel Xeon)."]}